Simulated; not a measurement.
{"formula": "K4Tb3YS8", "space_group": "R-3m", "property": "refractive index and optical absorption", "method": {"name": "r²SCAN+rVV10 by independent particles, moved to HSE06's gap, without excitons, local fields, phonons or spin–orbit coupling", "program": "our DFT code", "known_error": "We have no test with 4f electrons held in the core, and in our tests on 54 other crystals with direct gaps over 1.2 eV, it missed the refractive index measured below the gap by 3% on average."}, "notes": ["The 4f electrons of Tb are held in the core, so every transition from or to them is missing, and the real crystal can absorb light below these onsets.", "The onsets share the error of HSE06's gap. In our tests on six semiconductors with 4f electrons in the core, HSE06's gap was narrower than the measured one, mostly an edge of absorption, by 0.35 eV on average and by up to 0.6.", "The remaining notes are on the crystal's structure and ground state.", "Tb is calculated as trivalent, with its 4f electrons held in the core, so their moment and levels are left out. Its PAW file is pslibrary's, regenerated with an added f projector that was set by agreement with VASP.", "The gap in r²SCAN+rVV10 is usually too narrow, but the 4f levels that are left out, above all Pr's and Tb's, can really lie inside a wide gap, and make the real one narrower still."], "structure": {"cell": {"a": 8.069, "c": 21.805}, "sites": [["K", "3a", 0, 0, 0], ["K", "9e", 0.5, 0, 0], ["Tb", "9d", 0.5, 0, 0.5], ["Y", "3b", 0, 0, 0.5], ["S", "6c", 0, 0, 0.235], ["S", "18h", 0.1663, 0.8337, 0.5683]], "relaxed_in": "r²SCAN+rVV10", "starting_structure": "a calculated one from the Alexandria database"}, "values": {"refractive_index_at_long_wavelengths": 2.16, "electronic_permittivity": 4.67, "refractive_index_at_589_nm": 2.26, "refractive_index_at_589_nm_by_polarisation": {"across c": 2.3, "along c": 2.17}, "birefringence_at_long_wavelengths": 0.104, "birefringence_at_589_nm": 0.131, "abbe_number": 15, "onset_of_direct_absorption_at_1_per_μm_eV": 3.86, "onset_above_band_gap_eV": 0.65, "onset_of_direct_absorption_at_10_per_μm_eV": 3.95, "direct_absorption_at_589_nm_per_μm": 0, "efficiency_of_an_ideal_solar_cell_0.5_μm_thick_by_direct_absorption_percent": 0.2}, "ground_state": {"method": "r²SCAN+rVV10", "program": "our DFT code", "energy_above_hull_meV_per_atom": 0, "magnetic_order_without_4f_moments": "none"}, "notes_on_the_results": {"notes": ["Every transition is moved up by 0.60 eV, which makes the least direct gap 3.22 eV, as in HSE06. That is also its band gap. The calculated cell is nearly 4 copies of a smaller one, whose bands it folds together, so the least direct gap here may be an indirect gap of that smaller cell.", "The transition across r²SCAN+rVV10's least direct gap, at Γ in this cell's folded zone, is forbidden or nearly so: its Kane energy 2|p|²/m is under 0.01 eV. The first transition at that point whose mean Kane energy is 1 eV or more lies 0.67 eV higher.", "Direct absorption that is under 1 per μm, but can still matter in a thick piece, begins at the least direct gap of 3.22 eV.", "The polarisations' onsets lie close together: their spread, from where one reaches 1 per μm to where all do, is 0.04 eV.", "Up to 10 eV, the mean ε₂, smoothed by 0.1 eV, has peaks of 7.3 at 4.6 eV, 7.6 at 7.2 eV and 7.5 at 8.2 eV."]}, "run_times": {"this_property": ["Our DFT code, HSE06 single point with band energies (16 atoms, 3×3×3 k-mesh, bands at 3 k-points): 2.6 min on 16 vCPUs (Intel Xeon).", "Our DFT code, r²SCAN+rVV10 single point with independent-particle optics (16 atoms, 50 k-points, 159 bands, k·p interpolation between the k-points): 2.2 min on 4 vCPUs (Intel Xeon).", "Our DFT code, r²SCAN+rVV10 single point with independent-particle optics (16 atoms, 50 k-points, 1 k-point for the optics, 53 empty bands): 61 s on 4 vCPUs (Intel Xeon).", "Together these used 54 vCPU-minutes."]}}